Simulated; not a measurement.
{"formula": "LiBa3SbO6", "space_group": "R-3c", "property": "electric field gradients and quadrupole couplings", "method": {"name": "r²SCAN", "program": "dft", "known_error": "In our tests on 74 crystals, 83 quadrupole couplings of various elements lay typically 10% from the measured ones, and within 25% four times in five, though small ones can be far off."}, "notes": ["The gradients are for atoms at rest. Vzz is the tensor's principal value of largest size. A coupling is the size of eQVzz/h, for the isotope's tabulated quadrupole moment Q (Stone, IAEA, INDC(NDS)-0833, 2021).", "Spin–orbit coupling is left out, which can move the gradients at and beside Sb. In our tests it moved some heavy elements' by next to nothing, and Bi's in Bi₂Se₃ by over half.", "The remaining notes are on the crystal's structure and ground state.", "The gap in r²SCAN is typically 20 to 30% too narrow, by our tests."], "values": {"sites": {"Li": {"Vzz_1e21_V_per_m2": -0.089, "asymmetry": 0.0, "isotope": "7Li", "quadrupole_coupling_size_MHz": 0.086, "highest_NQR_line_MHz": 0.043}, "Ba": {"Vzz_1e21_V_per_m2": 11.3, "asymmetry": 0.79, "isotope": "137Ba", "quadrupole_coupling_size_MHz": 64.3, "highest_NQR_line_MHz": 35.3}, "Sb": {"Vzz_1e21_V_per_m2": -0.93, "asymmetry": 0.0, "Vzz_axis": "along c", "isotope": "121Sb", "quadrupole_coupling_size_MHz": 12.2, "highest_NQR_line_MHz": 3.65}, "O": {"Vzz_1e21_V_per_m2": 7.06, "asymmetry": 0.04, "isotope": "17O", "quadrupole_coupling_size_MHz": 4.37, "highest_NQR_line_MHz": 1.31}}}, "structure": {"cell": {"a": 10.302, "c": 11.564}, "sites": [["Li", "6a", 0, 0, 0.25], ["Ba", "18e", 0.3504, 0, 0.25], ["Sb", "6b", 0, 0, 0], ["O", "36f", 0.0174, 0.165, 0.3964]], "relaxed_in": "r²SCAN", "starting_structure": "a calculated one from the Open Quantum Materials Database"}, "ground_state": {"method": "r²SCAN", "program": "dft", "energy_above_hull_meV_per_atom": 0, "magnetic_order": "none"}, "notes_on_the_results": {"notes": ["By Löwdin's projections, Sb's p orbital along the axis of Vzz holds 0.63 electrons, and the two across it 0.61 each on average. These counts move charge from anions to cations, so they compare only between sites with like neighbours, and to about 0.03 electron. In our tests an imbalance of under 0.2 electron followed the gradient poorly."]}, "run_times": {"this_property": ["r²SCAN single point with electric field gradients (22 atoms, 128 k-points): 16 s on 4 vCPUs (AMD EPYC).", "r²SCAN single point (22 atoms, 128 k-points): 24 s on 4 vCPUs (AMD EPYC).", "Together these used 2.7 vCPU-minutes."]}}